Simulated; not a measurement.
{"property": "how strain changes a point defect's energies", "host": "bcc Ta", "formula": "Ta", "defect": "Ir on a site of Ta", "symbol": "Ir_Ta", "method": "Plane-wave PAW DFT, in a supercell of 128 sites with 6×6×6 k-points, Methfessel–Paxton smearing of 0.2 eV and the defect's own symmetry, at 0 K and without vibrations, dispersion or spin–orbit coupling. It started on that site and was rattled and relaxed, and no other site was searched. PBEsol relaxed the atoms to 0.005 eV/Å without strain, and to 0.01 at each strain of the series. r²SCAN and RPBE each moved the atoms again, without strain. Each method has its own lattice and elastic constants, and its cutoff's middle is 390 eV in PBEsol, 570 eV in r²SCAN and 390 eV in RPBE. Each relaxed cell was searched for lower electronic states of that symmetry. A strained one starts from the unstrained structure and magnetic order, so another form may come lower under strain. Dipoles come from the stress less the perfect supercell's, averaged over the defect's own symmetry.", "known_error": "On about 4×4×4 k-points the main method (PBEsol, or RPBE in Fe, Co and Ni) missed 63 measured volumes of solutes and vacancies in elemental metals by just over 25% of their mean size on average, with every clear sign right, which narrowly fails a mark that was set beforehand. It was worst in iron and for both vacancies that were checked, whose contractions came out about twice the measured ones. No compound was checked. The series' departures from straight lines depend on the k-mesh, and are unsure.", "definitions": "Strain and stress are positive in tension. The conventional cell's a lies along x and its b in the plane of x and y, and tensors are listed as xx, yy, zz, yz, xz and xy. The elastic dipole is minus the formation energy's slope in the strain, with the atoms' chemical potentials fixed. The relaxation volume is that energy's slope in the pressure, where 1 Å³ is 6.24 meV/GPa. It's the crystal's change of volume at a fixed number of sites. An atom's listed neighbours are only its nearest, and may leave out bonds that are over about a tenth longer. Under biaxial strain the crystal is a film on the named plane with a free face, and under uniaxial stress a bar along the named direction with free sides, both by linear elasticity.", "notes": [], "host_crystal": {"space_group": "Im-3m", "a_b_c_Å": {"PBEsol": [3.281, 3.281, 3.281], "r²SCAN": [3.304, 3.304, 3.304], "RPBE": [3.339, 3.339, 3.339]}, "volume_per_atom_Å3": {"PBEsol": 17.65, "r²SCAN": 18.04, "RPBE": 18.61}, "bulk_modulus_GPa": {"PBEsol": 206, "r²SCAN": 201, "RPBE": 186}, "elastic_constants_in_PBEsol_GPa": {"C11": 286, "C12": 166, "C44": 77}}, "structure_in_PBEsol": {"point_group_within_0.04_Å": "m-3m", "in_words": "One Ir has 8 Ta at 2.80 Å, and lies on a site of Ta, which in the perfect crystal has 8 neighbours at a mean 2.84 Å.", "nearest_atoms_Å": ["Ir 0.00 0.00 0.00", "Ta 1.62 1.62 -1.62", "Ta -1.62 -1.62 1.62", "Ta -1.62 -1.62 -1.62", "Ta -1.62 1.62 -1.62", "Ta 1.62 1.62 1.62", "Ta 1.62 -1.62 -1.62", "Ta 1.62 -1.62 1.62", "Ta -1.62 1.62 1.62"]}, "Bader_charges_and_volumes_in_PBEsol": "Ir -1.73 e and 21.9 Å³", "elastic_dipole_eV": {"PBEsol": [-6.5, -6.5, -6.5, 0.0, 0.0, 0.0], "r²SCAN": [-7.0, -7.0, -7.0, 0.0, 0.0, 0.0], "RPBE": [-6.5, -6.5, -6.5, 0.0, 0.0, 0.0]}, "relaxation_volume_Å3": {"PBEsol": -5.1, "r²SCAN": -5.6, "RPBE": -5.6}, "slopes_of_the_formation_energy": {"meV_per_%_of_biaxial_strain": {"(1 1 0)": {"PBEsol": 63, "r²SCAN": 67, "RPBE": 65}}, "meV_per_%_of_strain_under_uniaxial_stress": {"[1 0 0]": {"PBEsol": 17, "r²SCAN": 17, "RPBE": 16}}}, "agreement_of_the_methods": "Each of the defect's volumes and slopes has 3 methods. Of the 3 that aren't close to zero, they agree on every sign, and their range is a median 8% of the largest size.", "series_in_PBEsol": {"hydrostatic_pressure": {"volume_change_%": [-1.5, 0.0, 1.5], "pressure_GPa": [3.18, 0.0, -3.0], "defect": {"change_in_formation_energy_meV": [-98, 0, 97], "mean_distance_from_Ir_to_its_8_nearest_Ta_Å": [2.791, 2.804, 2.816]}}, "biaxial_strain_on_(1 1 0)": {"strain_%": [-2.0, -1.0, 0.0, 1.0, 2.0], "stress_GPa": [-6.45, -3.11, 0.0, 2.81, 5.25], "volume_change_per_unit_strain": 0.96, "defect": {"change_in_formation_energy_meV": [-123, -62, 0, 62, 123], "mean_distance_from_Ir_to_its_8_nearest_Ta_Å": [2.788, 2.796, 2.804, 2.812, 2.819]}}, "uniaxial_stress_along_[1 0 0]": {"strain_%": [-1.0, 0.0, 1.0], "stress_GPa": [-1.66, 0.0, 1.61], "volume_change_per_unit_strain": 0.26, "defect": {"change_in_formation_energy_meV": [-17, 0, 18], "mean_distance_from_Ir_to_its_8_nearest_Ta_Å": [2.802, 2.804, 2.806]}}}, "run_times": ["PBEsol relaxation, in the DFT code (128 atoms): 127 s on 32 vCPUs (Intel Xeon).", "PBEsol relaxation and search for lower states of the perfect supercell, in the DFT code (128 atoms): 123 s on 32 vCPUs (AMD EPYC).", "PBEsol relaxation and search for lower states, in the DFT code (128 atoms): 515 s on 32 vCPUs (Intel Xeon).", "PBEsol relaxations and searches for lower states under strain of the perfect supercell, in the DFT code, 3 runs (128 atoms): 315 to 1,614 s each on 32 vCPUs (AMD EPYC).", "PBEsol relaxations and searches for lower states under strain, in the DFT code, 3 runs (128 atoms): 1,812 to 3,378 s each on 32 vCPUs (AMD EPYC, Intel Xeon).", "r²SCAN relaxation and search for lower states of the perfect supercell, in the DFT code (128 atoms): 367 s on 32 vCPUs (AMD EPYC).", "r²SCAN relaxation and search for lower states, in the DFT code (128 atoms): 1,862 s on 32 vCPUs (Intel Xeon).", "RPBE relaxation and search for lower states of the perfect supercell, in the DFT code (128 atoms): 116 s on 32 vCPUs (AMD EPYC).", "RPBE relaxation and search for lower states, in the DFT code (128 atoms): 2,600 s on 32 vCPUs (Intel Xeon)."]}